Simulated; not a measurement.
{"film": "amorphous In–Ga oxide (In:Ga = 1:1)", "defect": "one H in an oxygen vacancy", "method": "Plane-wave PAW DFT in VASP 6.6.1, with the potentials In_d, Ga_d_GW, Zn, O and H, at 450 eV, in a periodic amorphous cell of about 72 metal atoms, made self-consistent at the one k-point (¼, ¼, ¼). Each run begins with a rough one in PBEsol, which in a charged cell gives a BRMIX warning, as it starts from neutral atoms. Every run is a single point at a structure that r²SCAN relaxed in our DFT code, in a cell that a learned potential had quenched. A defect's structure is a minimum from a search about one site. It needn't be the lowest there, nor its charge the stable one. The cell has one defect for about 100 O, and a uniform background cancels any charge. Its O are matched to the perfect film's by the least movement, which also names any vacant site, and a distance from the defect is from the nearest of that site and its H. r²SCAN and LAK are meta-GGAs, and HSE06 is a screened hybrid. A shift is a core electron's binding energy, as XPS sees it, less its element's mean in the perfect cell. An initial-state shift has no hole, and is that of the depth of r²SCAN's 1s level, for the metals too. A shift with the hole comes from the cost in total energy of taking an electron from one atom's O 1s, In 3d, Ga 2p or Zn 2p shell and out of the cell, while the valence electrons relax, without spin, and the atoms and the other core electrons are held. That cost less the 1s level's depth is set against its mean over eight O, or two atoms of that metal, drawn at random from the perfect cell, and the difference is added to the initial-state shift. A defect's cell is aligned with the perfect one on the levels of the half of the atoms that lie furthest from the defect. The atoms described are any hydroxyl's O, the nearest metal to any H on metal and, where electrons are trapped, the nearby metal or pair of metals whose spheres gain most s electrons in r²SCAN. Beside an H, those must also match the metals that hold the electrons in our DFT code. If that leaves no O or no metal, the most changed one is added, which is that within 4 Å whose 1s level the defect moves most, up or down. In, Ga and Zn count as bonded to O within 2.65, 2.35 and 2.5 Å, and to H within 2.45, 2.2 and 2.25, and H to O within 1.3.", "film's_making": "The film is modelled by 8 cubic, periodic and stoichiometric cells of 180 atoms, with no surface and no hydrogen of their own. A learned potential cooled each from a melt, at 10 K/ps from 1,900 to 700 K, at no pressure. r²SCAN relaxed the cells to zero pressure, though a cube keeps a shear stress of about 1 GPa, and aged them: it put a vacancy (neutral, and +2) or a proton at each O, or a hydride beside each metal atom, relaxed, undid that and relaxed again, and kept any form that was over 0.04 eV lower with no O–O or metal–metal bond. A wider search can still find lower ones. A sputtered or ALD film isn't made so, and its structure may differ.", "known_errors": "An initial-state shift can have the wrong sign beside a defect: in our first 450 or so defects, r²SCAN's hole added 0.4 to 1.0 eV at a hydroxyl, and took 0.3 to 1.0 eV from a metal with trapped electrons, 0.2 ± 0.1 from a hydride's metal and 0.1 ± 0.2 from an O beside a vacancy. Beside a charged defect that was alone, with no free carriers, the shifts would be roughly 0.2 eV higher for each positive charge and lower for each negative one, which can be 100% of them, and that isn't added. The few drawn atoms leave the zero of the shifts with a hole unsure by about 0.04 eV, or 8% of a shift of 0.5 eV. In five defects' cells, a cutoff of 600 eV or four k-points moved r²SCAN's shifts by at most 0.01 eV, or 2% of their mean size. Between gases, such shifts were within about 5% of those of PySCF with all electrons, though each metal had only two or three gases. No larger cell was tried, and no second code has repeated a film.", "lab_check": "Against hydroxyls' measured O 1s shifts in eight crystalline hydroxides and oxyhydroxides, r²SCAN's were 14% (0.16 eV) off on average, mostly too small, which passes our bar of 25%. LAK's and HSE06's were 12% off. In amorphous InGaZnO₄, ZnGa₂O₄ and ZnAl₂O₄, seven separations of O 1s from a metal's line, less the same in that metal's own oxide, were 92% (0.23 eV) off in r²SCAN, which misses that bar, though the sources themselves scatter by 0.1 to 0.3 eV. The shifts of metal–metal bonds in GaSe and InSe had the right sign and were 33% too small, but are too few for a test. No shift at a vacancy or a hydride was checked.", "series": "XPS shifts: single H atoms in oxygen vacancies in amorphous In–Ga oxide (In:Ga = 1:1)", "cell": {"name": "cell 1, site 78", "atoms_with_no_defect": "In36 Ga36 O108", "side_Å": 13.14, "film's_density_g/cm³": 6.02}, "charge": "+1", "hydrogen_is": "H on metal", "metals_about_the_vacant_site_in_the_perfect_film": "In3", "atoms_within_4_Å_of_the_defect_or_described_below,_by_their_numbers_in_this_cell,_xyz_in_Å": "the vacant site: -0.22 -0.27 0.47; H 179: 0.00 0.00 0.00; In 0: 1.73 0.53 0.01; In 6: -1.87 0.62 -0.25; O 94: -2.27 -1.28 0.50; In 32: -0.81 -2.68 0.86; O 92: 1.68 0.66 2.34; O 74: 0.98 2.69 0.40; O 151: 0.77 -2.82 -0.46; O 84: 1.22 -2.22 2.13; O 130: -2.10 -0.35 -2.29; O 152: -1.68 2.34 -1.29; O 120: -1.50 2.46 1.47; O 134: 2.34 1.13 -1.88; O 168: 3.10 -1.16 -0.03; Ga 57: 1.36 -0.84 3.40; In 35: 0.39 2.51 2.40; Ga 45: 2.31 -2.75 0.52; O 86: -3.82 0.74 0.67; Ga 70: -0.79 -0.88 -3.59; In 3: -0.79 3.80 -0.11; O 170: 3.39 1.76 0.74; Ga 37: -3.91 -1.12 1.46", "atoms": [{"line": "O 1s of atom 120", "is": "the most changed O within 4 Å", "neighbours_(and_how_many_O_each_metal_has)": "In at 2.11 Å (5 O), In at 2.14 Å (6 O), In at 2.19 Å (5 O), In at 2.55 Å (5 O)", "from_the_defect_Å": 3.18, "in_the_perfect_film": "In at 2.06 Å (5 O), In at 2.10 Å (6 O), In at 2.12 Å (5 O)", "moved_from_there_Å": 0.43, "initial-state_shift_in_r²SCAN_eV": 0.36, "of_which_the_change_from_the_perfect_film_eV": 0.5, "shift_with_the_hole_eV": {"r²SCAN": 0.08, "LAK": 0.1, "HSE06": 0.1}}, {"line": "In 3d of atom 0", "is": "the nearest metal to an H on metal", "neighbours": "O at 2.08, 2.18, 2.20, 2.31 and 2.34 Å; H at 1.81 Å; nearest metal Ga at 3.10 Å", "from_the_defect_Å": 1.81, "in_the_perfect_film": "O at 2.06, 2.09, 2.19, 2.25, 2.29 and 2.36 Å; nearest metal Ga at 3.12 Å", "moved_from_there_Å": 0.13, "initial-state_shift_in_r²SCAN_eV": 0.5, "of_which_the_change_from_the_perfect_film_eV": 0.39, "shift_with_the_hole_eV": {"r²SCAN": 0.31, "LAK": 0.33, "HSE06": 0.32}}], "other_atoms_within_4_Å": {"columns": "the atom (and its neighbours), its distance from the defect in Å, its initial-state shift in r²SCAN, and the change in that from the perfect film, in eV", "rows": ["In 6 (5 O and 1 H, was 5 O) 1.99 0.45 0.54", "O 94 (In2Ga, was In3Ga) 2.29 0.17 0.23", "In 32 (5 O) 2.52 -0.16 0.20", "O 92 (In2Ga2) 2.82 0.98 0.22", "O 74 (In3Ga) 2.89 0.50 0.11", "O 151 (In2Ga) 2.89 -0.19 0.36", "O 84 (In2Ga2, was InGa2) 2.94 0.34 0.33", "O 130 (In3Ga) 3.13 0.59 0.27", "O 152 (In2Ga) 3.16 -0.41 0.04", "O 134 (In2Ga) 3.21 0.06 0.06", "O 168 (InGa2) 3.31 0.24 0.16", "Ga 57 (4 O) 3.38 0.23 0.20", "In 35 (5 O) 3.44 0.34 0.27", "Ga 45 (4 O) 3.54 0.08 0.26", "O 86 (In3Ga) 3.75 0.15 0.04", "Ga 70 (4 O) 3.78 0.22 0.07", "In 3 (5 O) 3.89 -0.06 0.24", "O 170 (In2Ga2) 3.90 0.12 0.07", "Ga 37 (5 O) 3.91 -0.24 0.07"]}, "initial-state_shifts_in_r²SCAN_of_the_cell's_107_O": {"mean_change_from_the_perfect_film_of_the_12_within_4_Å_eV": 0.2, "greatest_eV": {"here": 1.04, "at_the_same_sites_in_the_perfect_film": 0.97}, "number_over_+0.8_eV": {"here": 4, "at_the_same_sites_in_the_perfect_film": 2}}, "rough_addition_to_the_shifts_beside_the_defect_if_it_were_alone,_with_no_background_or_free_carriers,_as_a_point_charge_in_the_film's_calculated_static_permittivity_eV": 0.2, "mean_seconds_for_one_hole_on_16_vCPUs,_with_the_last_two_starting_from_r²SCAN's_orbitals": {"the start in PBEsol": 274, "r²SCAN": 408, "LAK": 521, "HSE06": 3075}, "run_times": ["r²SCAN ground state, with core levels and field gradients, in VASP, 2 runs (180 atoms): 832 to 935 s each on 16 vCPUs (AMD EPYC).", "single points with a core hole in r²SCAN, then LAK, then HSE06, in VASP, 2 runs (180 atoms): 4,000 to 4,557 s each on 16 vCPUs (AMD EPYC).", "LAK ground state, with core levels and field gradients, in VASP (180 atoms): 1,113 s on 16 vCPUs (AMD EPYC).", "HSE06 ground state, with core levels and field gradients, in VASP (180 atoms): 2,938 s on 16 vCPUs (Intel Xeon)."]}